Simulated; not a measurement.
{"material": "amorphous Zn₀.₈Ta₀.₂O₁.₃ on InSb", "family": "amorphous insulators on silicon, germanium and other cubic channels", "design": {"channel": "InSb", "host": "Zn", "guest": "Ta", "share": 0.2, "nitrogen": 0}, "what": "one cell of amorphous Zn₀.₈Ta₀.₂O₁.₃", "formula": "Ta10Zn40O65", "method": "Quenched from the melt with the learned potential PET-MAD, which also gave the vibrations, and relaxed with its cell in r²SCAN (our DFT code). The gap with vibrations is from one snapshot, so its difference from the gap at rest is noisy. A gap is at Γ. It passes over one filled level for every 20 anions, and up to as many empty ones that are spread over fewer than ten atoms. The optical permittivity is from r²SCAN in VASP.", "check_against_measurements": {"summary": "This method failed its check, against internal photoemission from one group on 12 channels and photoemission from seven groups on silicon. Between channels, a change in the insulator's conduction edge over the channel's valence edge was 0.68 eV off (root mean square), where 0.5 was allowed and predicting no change gives 0.70. A change of insulator was 0.69 eV off for electrons, against 0.64, and 0.87 for holes, against 0.92. Without silica, both were about twice as far off as predicting no change. Against internal photoemission, the conduction edges of insulators other than silica lay 0.5 eV too low on silicon, on average, and 0.5 eV too high on germanium. Barriers for holes were 0.7 eV too high on average, and Al₂O₃'s and HfO₂'s on silicon 0.9 to 2.3 eV too high. Nine of the alloy channels weren't compared, SiGe among them. The channel's gap, which the barrier for electrons subtracts, is unchecked, as are the density, the permittivity and the bonds.", "properties": {}}, "caveats": ["By our own rule, a cell is partly crystallised if its cations' strongest Bragg peak is over half a perfect crystal's. Glassy ones have 0.15 to 0.4 of it, and some lie between.", "The hybrid's gaps of these glasses can miss those of real films by about 2 eV either way. Silica's is 9.9 eV against a measured 8.9 (Afanas'ev and Stesmans, 2000)."], "quench_ps": 15.9, "partly_crystallised": false, "density_g_cm3": 6.154, "optical_permittivity_zz": 3.92, "gap_ev": {"r2scan": 2.402, "hse06": 3.628, "dielectric_dependent_pbe0": 4.414, "dielectric_dependent_pbe0_with_vibrations": 4.339}, "cations": {"Ta": {"anions_around": 5.7, "median_bond_angstrom": 1.936}, "Zn": {"anions_around": 4.0, "median_bond_angstrom": 1.98}}, "largest_force_left_ev_angstrom": 0.033, "structure_from_learned_potential": {"lattice_angstrom": [[11.418, 0.0, 0.0], [0.0, 11.418, 0.0], [0.0, 0.0, 11.418]], "sites_fractional": [["Ta", 0.0911, 0.9547, 0.8939], ["O", 0.4367, 0.7686, 0.5713], ["O", 0.71, 0.3588, 0.8248], ["O", 0.293, 0.5157, 0.5249], ["O", 0.3763, 0.6596, 0.9355], ["O", 0.5154, 0.1157, 0.7669], ["Ta", 0.8259, 0.0101, 0.9969], ["Ta", 0.5679, 0.7474, 0.688], ["O", 0.7257, 0.743, 0.7456], ["Zn", 0.5011, 0.5477, 0.885], ["O", 0.2174, 0.7192, 0.349], ["O", 0.0666, 0.3297, 0.3891], ["Zn", 0.3014, 0.8594, 0.279], ["Zn", 0.6731, 0.0461, 0.717], ["Zn", 0.2857, 0.2789, 0.8772], ["O", 0.2826, 0.2543, 0.7122], ["O", 0.0369, 0.5742, 0.4158], ["Zn", 0.3581, 0.1534, 0.3789], ["Zn", 0.6464, 0.8783, 0.1747], ["O", 0.5037, 0.8185, 0.8266], ["Zn", 0.339, 0.3614, 0.5952], ["Ta", 0.2809, 0.0892, 0.1262], ["O", 0.1968, 0.9604, 0.1955], ["O", 0.481, 0.1072, 0.4952], ["Ta", 0.4379, 0.4367, 0.3347], ["Zn", 0.5744, 0.497, 0.5918], ["O", 0.9788, 0.1423, 0.5261], ["O", 0.333, 0.7687, 0.1349], ["O", 0.3831, 0.9988, 0.0074], ["O", 0.8904, 0.6271, 0.0831], ["O", 0.0823, 0.9112, 0.4493], ["O", 0.8995, 0.7525, 0.5309], ["Zn", 0.3686, 0.1172, 0.688], ["O", 0.1621, 0.549, 0.8088], ["Zn", 0.7303, 0.2435, 0.9503], ["Zn", 0.6523, 0.7565, 0.9261], ["O", 0.0335, 0.3572, 0.1116], ["O", 0.2128, 0.1098, 0.4602], ["O", 0.9282, 0.497, 0.8743], ["Zn", 0.0043, 0.5118, 0.0534], ["Zn", 0.8236, 0.8514, 0.3971], ["O", 0.152, 0.0825, 0.9857], ["Zn", 0.5733, 0.2433, 0.5321], ["O", 0.9466, 0.0598, 0.8813], ["O", 0.7484, 0.996, 0.405], ["O", 0.7126, 0.1872, 0.6077], ["Zn", 0.1939, 0.3422, 0.1719], ["Ta", 0.4625, 0.9395, 0.5224], ["O", 0.5472, 0.8318, 0.052], ["O", 0.461, 0.6016, 0.3531], ["Ta", 0.0737, 0.1625, 0.3908], ["Zn", 0.028, 0.9307, 0.2188], ["Zn", 0.543, 0.2913, 0.8026], ["Zn", 0.9069, 0.2892, 0.1889], ["O", 0.6394, 0.6474, 0.5411], ["Zn", 0.7865, 0.3225, 0.6753], ["O", 0.4346, 0.8911, 0.3706], ["O", 0.1116, 0.0053, 0.7375], ["Zn", 0.1674, 0.9737, 0.5772], ["Zn", 0.3466, 0.6745, 0.4661], ["Zn", 0.6192, 0.6601, 0.3669], ["O", 0.1532, 0.5967, 0.0437], ["Zn", 0.8181, 0.076, 0.528], ["O", 0.1217, 0.3241, 0.8937], ["O", 0.9721, 0.0856, 0.2797], ["O", 0.4059, 0.1034, 0.2266], ["O", 0.5137, 0.5937, 0.7237], ["O", 0.3974, 0.4145, 0.9135], ["O", 0.9405, 0.276, 0.7441], ["O", 0.6436, 0.5925, 0.9557], ["O", 0.7702, 0.5625, 0.3469], ["O", 0.2715, 0.4738, 0.253], ["O", 0.8643, 0.1943, 0.0421], ["O", 0.7924, 0.2683, 0.2984], ["O", 0.8383, 0.9882, 0.6772], ["Zn", 0.7637, 0.508, 0.8938], ["Zn", 0.9641, 0.1058, 0.7075], ["O", 0.3524, 0.3189, 0.4195], ["Zn", 0.7892, 0.1009, 0.2846], ["Zn", 0.5202, 0.0708, 0.9339], ["Zn", 0.9203, 0.7591, 0.993], ["O", 0.07, 0.4464, 0.6281], ["O", 0.7459, 0.0138, 0.1451], ["Zn", 0.1868, 0.5789, 0.6445], ["Zn", 0.2707, 0.5218, 0.9444], ["O", 0.501, 0.3919, 0.1977], ["O", 0.5756, 0.3952, 0.4315], ["O", 0.5624, 0.2345, 0.9715], ["O", 0.6015, 0.9128, 0.6121], ["O", 0.2227, 0.8476, 0.9185], ["O", 0.9605, 0.7906, 0.2967], ["O", 0.7806, 0.8535, 0.9679], ["O", 0.9995, 0.8018, 0.843], ["Ta", 0.0643, 0.7452, 0.4464], ["Zn", 0.2371, 0.6354, 0.1894], ["O", 0.5067, 0.3537, 0.6493], ["O", 0.1474, 0.729, 0.5873], ["Zn", 0.1332, 0.697, 0.887], ["O", 0.1814, 0.1873, 0.2371], ["Zn", 0.846, 0.6658, 0.2374], ["O", 0.8118, 0.4371, 0.5498], ["Zn", 0.8697, 0.8239, 0.699], ["Zn", 0.1757, 0.4726, 0.3995], ["Zn", 0.0297, 0.2111, 0.9876], ["Ta", 0.3927, 0.8147, 0.9889], ["O", 0.2998, 0.25, 0.0492], ["O", 0.3318, 0.9692, 0.6197], ["O", 0.9837, 0.921, 0.0476], ["O", 0.7033, 0.0628, 0.8973], ["Ta", 0.0327, 0.407, 0.7842], ["Zn", 0.8061, 0.6101, 0.5168], ["O", 0.7082, 0.7761, 0.2853], ["Zn", 0.9692, 0.4291, 0.4908], ["Zn", 0.7406, 0.4012, 0.3792], ["Zn", 0.456, 0.3265, 0.0563]]}, "structure_after_r2scan": {"lattice_angstrom": [[11.399, -0.063, 0.068], [-0.063, 11.478, -0.012], [0.068, -0.012, 11.27]], "sites_fractional": [["Ta", 0.0885, 0.9555, 0.8935], ["O", 0.4472, 0.7745, 0.5535], ["O", 0.711, 0.3585, 0.8287], ["O", 0.2974, 0.5147, 0.5279], ["O", 0.3708, 0.6619, 0.9329], ["O", 0.5164, 0.1139, 0.7667], ["Ta", 0.8206, 0.0044, 0.0037], ["Ta", 0.5683, 0.7507, 0.686], ["O", 0.7227, 0.7417, 0.7429], ["Zn", 0.4946, 0.5502, 0.8797], ["O", 0.2248, 0.724, 0.3532], ["O", 0.0641, 0.3305, 0.3887], ["Zn", 0.3139, 0.8594, 0.2796], ["Zn", 0.6763, 0.0479, 0.7201], ["Zn", 0.2876, 0.2792, 0.8734], ["O", 0.2857, 0.2458, 0.7086], ["O", 0.0465, 0.5737, 0.4119], ["Zn", 0.3598, 0.1565, 0.3805], ["Zn", 0.61, 0.889, 0.2084], ["O", 0.5032, 0.82, 0.8283], ["Zn", 0.3412, 0.3583, 0.5954], ["Ta", 0.2796, 0.09, 0.1253], ["O", 0.2024, 0.9609, 0.2032], ["O", 0.4908, 0.1101, 0.4857], ["Ta", 0.4404, 0.4372, 0.3299], ["Zn", 0.568, 0.4998, 0.5923], ["O", 0.9788, 0.1402, 0.5279], ["O", 0.3296, 0.7673, 0.1345], ["O", 0.3799, 0.9998, 0.0059], ["O", 0.8807, 0.6249, 0.0768], ["O", 0.0878, 0.9073, 0.4502], ["O", 0.9004, 0.7511, 0.5326], ["Zn", 0.374, 0.1111, 0.6815], ["O", 0.16, 0.5482, 0.8126], ["Zn", 0.7321, 0.2411, 0.9528], ["Zn", 0.645, 0.7551, 0.9418], ["O", 0.0304, 0.3599, 0.1121], ["O", 0.2112, 0.1133, 0.4577], ["O", 0.9259, 0.4929, 0.8756], ["Zn", 0.9988, 0.513, 0.0538], ["Zn", 0.823, 0.8504, 0.394], ["O", 0.1486, 0.0818, 0.9894], ["Zn", 0.5789, 0.247, 0.5316], ["O", 0.9445, 0.0548, 0.8828], ["O", 0.74, 0.9913, 0.4073], ["O", 0.7152, 0.188, 0.6084], ["Zn", 0.1916, 0.3434, 0.1676], ["Ta", 0.4805, 0.9415, 0.5056], ["O", 0.5411, 0.8373, 0.0598], ["O", 0.4637, 0.6001, 0.349], ["Ta", 0.0722, 0.1647, 0.3889], ["Zn", 0.0325, 0.9288, 0.2233], ["Zn", 0.5474, 0.2875, 0.8028], ["Zn", 0.9052, 0.2885, 0.1914], ["O", 0.6406, 0.6455, 0.541], ["Zn", 0.7898, 0.323, 0.6773], ["O", 0.4691, 0.8973, 0.3424], ["O", 0.1167, 0.0073, 0.7363], ["Zn", 0.1731, 0.9784, 0.5739], ["Zn", 0.3498, 0.6707, 0.4656], ["Zn", 0.6229, 0.6564, 0.3648], ["O", 0.148, 0.5987, 0.0489], ["Zn", 0.8179, 0.0747, 0.5261], ["O", 0.1227, 0.3213, 0.8926], ["O", 0.9689, 0.0811, 0.2835], ["O", 0.4054, 0.1121, 0.224], ["O", 0.4991, 0.6018, 0.7178], ["O", 0.3924, 0.4176, 0.9154], ["O", 0.9405, 0.2735, 0.7473], ["O", 0.6368, 0.5909, 0.9545], ["O", 0.7743, 0.5615, 0.3469], ["O", 0.2741, 0.4725, 0.2501], ["O", 0.8635, 0.1904, 0.0464], ["O", 0.7929, 0.2645, 0.3059], ["O", 0.8386, 0.9871, 0.6763], ["Zn", 0.7619, 0.5092, 0.8987], ["Zn", 0.9646, 0.1048, 0.7078], ["O", 0.3506, 0.321, 0.4174], ["Zn", 0.7858, 0.098, 0.2848], ["Zn", 0.5212, 0.0702, 0.9364], ["Zn", 0.9174, 0.7592, 0.9921], ["O", 0.0726, 0.4424, 0.6274], ["O", 0.7332, 0.009, 0.1489], ["Zn", 0.1892, 0.5763, 0.6465], ["Zn", 0.2667, 0.5228, 0.951], ["O", 0.5091, 0.3955, 0.1927], ["O", 0.5749, 0.3966, 0.4308], ["O", 0.5619, 0.2335, 0.9729], ["O", 0.6044, 0.9164, 0.613], ["O", 0.2195, 0.8491, 0.9206], ["O", 0.9621, 0.7878, 0.2985], ["O", 0.7782, 0.8518, 0.9615], ["O", 0.9993, 0.8024, 0.8418], ["Ta", 0.0654, 0.7439, 0.4514], ["Zn", 0.2326, 0.6366, 0.1945], ["O", 0.508, 0.3546, 0.6519], ["O", 0.1436, 0.7253, 0.5945], ["Zn", 0.1342, 0.6987, 0.8865], ["O", 0.1746, 0.1878, 0.2331], ["Zn", 0.8438, 0.6693, 0.2341], ["O", 0.8133, 0.4386, 0.5518], ["Zn", 0.8689, 0.8246, 0.7014], ["Zn", 0.1809, 0.4661, 0.4018], ["Zn", 0.0283, 0.2101, 0.989], ["Ta", 0.3903, 0.8163, 0.9872], ["O", 0.2983, 0.2499, 0.0474], ["O", 0.3422, 0.9689, 0.5967], ["O", 0.9794, 0.9199, 0.0522], ["O", 0.7029, 0.0627, 0.9003], ["Ta", 0.033, 0.4054, 0.7858], ["Zn", 0.8062, 0.6098, 0.5194], ["O", 0.7073, 0.7761, 0.283], ["Zn", 0.9696, 0.4349, 0.489], ["Zn", 0.7421, 0.4016, 0.3801], ["Zn", 0.4539, 0.327, 0.0551]]}, "run_times": ["r²SCAN and HSE06 on the channel's crystal in our DFT code (8 atoms): 59 s on 16 vCPUs (AMD EPYC).", "melt, quench and vibrations of the glass with PET-MAD, 6 runs (115 atoms): 2,824 to 3,117 s each on 4 vCPUs (AMD EPYC).", "r²SCAN relaxation of the glass in our DFT code, 6 runs (115 atoms): 147 to 1,244 s each on 16 vCPUs (AMD EPYC, Intel Xeon).", "levels of the glass in our DFT code, once with HSE06 and twice with dielectric-dependent PBE0, 6 runs (115 atoms): 307 to 850 s each on 16 vCPUs (AMD EPYC, Intel Xeon).", "melt and quench of the insulator on the channel with PET-MAD, 10 runs (307 atoms): 701 to 1,965 s each on 16 vCPUs (AMD EPYC, Intel Xeon).", "r²SCAN relaxation of the stack in our DFT code, 10 runs (307 atoms): 619 to 1,756 s each on 16 vCPUs (AMD EPYC, Intel Xeon)."]}